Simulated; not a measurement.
{"formula": "GaGeTe", "space_group": "R-3m", "property": "effective masses", "method": {"name": "r²SCAN+rVV10 without spin–orbit coupling or phonons, as the bare bands' conductivity masses, averaged over each edge's carriers at 300 K", "program": "The DFT code and BoltzTraP2 26.3.1", "known_error": "In our tests against HSE06 with spin–orbit coupling, r²SCAN's mean masses were 8% off for the electrons of 12 semiconductors and 13% off for the holes of nine, which were mostly too light."}, "notes": ["A carrier's mass is the harmonic mean over directions.", "The distance to the next band is the least at one k-point, among the states within 0.1 eV of the edge.", "Spin–orbit coupling on its heavy atoms can change the masses markedly.", "Coordinates of k are in the reciprocal axes of the conventional cell.", "The remaining notes are on the crystal's structure and ground state.", "Without spin–orbit coupling, a narrow gap in r²SCAN+rVV10 of a compound of Sb, Te, Hg or Tl can be too wide as well as too narrow."], "values": {"electron_mass_mₑ": 0.22, "electron_masses_by_direction_mₑ": {"in the ab plane": 0.22, "along c": 0.24}, "electron_density_of_states_mass_mₑ": 0.86, "effective_density_of_conduction_states_at_300_K_per_cm3": 2e+19, "conduction_bottom_at": "zone-boundary point k = (0, 0, 1.5)", "distance_to_the_next_conduction_band_eV": 0.59, "hole_mass_mₑ": 0.23, "hole_masses_by_direction_mₑ": {"in the ab plane": 0.75, "along c": 0.094}, "hole_density_of_states_mass_mₑ": 0.36, "effective_density_of_valence_states_at_300_K_per_cm3": 5.4e+18, "valence_top_at": "zone-boundary point k = (0, 0, 1.5)", "distance_to_the_next_valence_band_eV": 0.67}, "structure": {"cell": {"a": 4.05, "c": 35.077}, "sites": [["Ga", "6c", 0, 0, 0.2472], ["Ge", "6c", 0, 0, 0.178], ["Te", "6c", 0, 0, 0.3835]], "relaxed_in": "r²SCAN+rVV10", "starting_structure": "a calculated one from the Materials Project"}, "ground_state": {"method": "r²SCAN+rVV10", "program": "dft", "energy_above_hull_meV_per_atom": 0, "magnetic_order": "none"}, "run_times": {"this_property": ["r²SCAN+rVV10 single point with band energies (6 atoms, 169 k-points, bands at 48 k-points): 7 s on 4 vCPUs (AMD EPYC).", "r²SCAN+rVV10 single point with band energies, 5 runs (6 atoms, 169 k-points): from 4 s (bands at 137 k-points) to 15 s (bands at 320 k-points) on 16 vCPUs (AMD EPYC), summing to 50 s.", "BoltzTraP2, band interpolation and Boltzmann transport (6 atoms, 2 bands, 658 irreducible k-points): 27 s on 4 vCPUs (Intel Xeon).", "Together these used 16 vCPU-minutes."]}}